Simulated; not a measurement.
{"material": "amorphous Hf₉₂Al₈ oxynitride with 27% N", "nominal_atomic_percent": {"Al": 2.93, "Hf": 33.74, "N": 17.1, "O": 46.23}, "how_its_cells_were_made": "The learned potential PET-MAD-S 1.6 cooled 6 melts of about 100 atoms (starting temperature 4100 to 4500 K) at 90 to 290 K/ps, with its pressure corrected to DFT's, to 45% of their starting temperature, and then to 300 K in a few ps. VASP, in r²SCAN+rVV10 without spin, then relaxed each glass's atoms and volume at 0 K. Springs kept the hot anions from pairing. So fast a quench leaves more disorder than a real glass has, and the composition may really crystallise or unmix.", "cell": "Number 2 of 6. One cell's values scatter about the glass's.", "atoms_in_the_cell": {"Al": 3, "Hf": 33, "N": 17, "O": 45}, "structure": {"method": "A learned potential's quench, last relaxed in r²SCAN+rVV10 by our DFT code.", "cubic_cell_side_angstrom": 10.733, "positions_angstrom": {"Al": [[2.02, 1.44, 5.49], [6.39, 6.54, 3.98], [5.79, 2.54, 1.98]], "Hf": [[2.96, 9.62, 10.29], [6.64, 9.0, 6.38], [4.24, 0.37, 7.08], [5.64, 7.92, 9.28], [4.66, 3.48, 4.74], [9.73, 3.91, 6.81], [3.64, 8.31, 4.03], [9.34, 1.82, 9.34], [10.7, 6.83, 8.68], [7.58, 5.51, 8.63], [2.84, 6.55, 10.31], [7.1, 2.14, 6.99], [10.71, 4.27, 0.1], [5.57, 6.04, 1.37], [5.41, 0.45, 4.12], [8.4, 9.08, 3.42], [1.85, 3.27, 7.9], [6.45, 0.43, 10.01], [9.53, 6.72, 5.46], [8.47, 1.45, 1.82], [2.94, 4.16, 1.88], [10.33, 9.74, 10.63], [10.38, 9.82, 7.16], [8.8, 4.49, 2.96], [5.6, 9.32, 1.61], [10.25, 1.55, 4.52], [4.83, 5.76, 6.93], [1.93, 5.22, 5.37], [4.82, 3.29, 9.58], [2.77, 8.18, 7.08], [2.63, 0.68, 2.24], [8.69, 7.08, 0.52], [0.55, 7.17, 2.58]], "N": [[8.14, 3.54, 8.13], [3.76, 6.95, 8.41], [9.0, 4.84, 4.99], [5.13, 7.43, 2.89], [8.82, 0.32, 0.16], [6.45, 7.07, 7.47], [9.92, 5.67, 1.63], [4.16, 9.35, 5.85], [0.03, 3.12, 8.7], [3.85, 1.5, 5.16], [9.48, 8.18, 9.64], [4.24, 8.0, 0.26], [6.78, 6.45, 10.42], [4.05, 10.13, 2.9], [0.63, 8.06, 7.1], [6.54, 0.53, 2.0], [3.15, 6.82, 5.58]], "O": [[3.03, 9.89, 8.34], [5.04, 4.3, 2.42], [8.92, 2.07, 5.98], [4.12, 4.97, 0.19], [9.82, 2.71, 3.0], [3.86, 2.19, 1.91], [1.5, 8.12, 10.02], [2.92, 3.06, 9.5], [5.6, 4.75, 8.56], [9.31, 2.87, 0.31], [5.47, 5.49, 5.0], [9.29, 5.57, 9.83], [1.35, 3.29, 1.16], [0.51, 6.06, 4.27], [7.65, 7.43, 4.85], [10.0, 8.13, 4.06], [2.81, 4.15, 3.89], [1.23, 5.48, 9.65], [8.6, 9.34, 6.45], [0.82, 2.89, 5.72], [1.93, 8.45, 3.13], [9.18, 6.08, 7.39], [1.57, 10.55, 0.7], [7.49, 8.31, 1.88], [10.05, 8.5, 1.54], [0.56, 0.2, 5.82], [6.2, 0.44, 6.13], [7.22, 5.78, 2.61], [2.11, 6.05, 1.58], [3.33, 4.24, 6.61], [10.6, 0.12, 8.85], [7.48, 3.21, 2.08], [6.63, 9.54, 4.3], [9.18, 0.22, 3.39], [6.61, 9.26, 10.51], [6.0, 2.34, 3.84], [5.8, 3.44, 6.36], [6.02, 2.4, 0.14], [5.31, 1.65, 8.44], [7.76, 0.86, 8.48], [2.44, 1.46, 7.27], [0.76, 5.12, 7.02], [4.5, 0.0, 0.09], [5.76, 9.69, 8.16], [1.45, 1.22, 3.72]]}}, "density": {"method": "The volume that VASP's r²SCAN+rVV10 gave after the learned potential's quench.", "known_error": "It was 4% from the measured density (root mean square) in 45 oxide glasses and dense films.", "g_per_cm3": 9.31}, "thermal_conductivity": {"method": "Calculated by the harmonic theory of Allen and Feldman, in r²SCAN+rVV10 without spin, by our plane-wave PAW DFT code. That relaxed the cell's atoms again at its volume, to 0.003 eV/Å, and found its force constants by perturbation theory, at 500 eV and Γ. They were interpolated to 4×4×4 wavevectors, with the long-ranged forces of the Born charges. A mode's diffusivity sums its couplings to the others by the heat flux, and we gave that sum's delta function a Gaussian's standard deviation of 1.2 meV, which is four spacings of the lower half of the modes. The modes have Bose–Einstein statistics, and the structure is frozen at every temperature. Anharmonicity, the long free paths of sound waves, any electrons' heat and a film's interfaces are left out.", "known_error": "It usually reads low, and it failed its check on films. For about 55 bulk oxide glasses at room temperature, it gave a median 0.8 of the measured value, and 0.65 to 1.1 for eight in ten. About a quarter of those were measured as diffusivities, which we multiplied by our own heat capacities. For 19 oxide and nitride films the median was 0.8 too, but that range was 0.5 to 1.6, and it predicted the changes between one laboratory's films no better than assuming none. In–Zn and In–Ga–Zn oxides read 0.45 to 0.75, and no oxide of Hf or Zr could be checked. Other temperatures are nearly unchecked, and the cold values can be much lower still, as Si₃N₄'s was at 100 K.", "at_300_k_w_per_m_k": 0.759, "along_x_y_and_z_at_300_k_w_per_m_k": [0.768, 0.725, 0.784], "by_temperature_w_per_m_k": {"100 K": 0.381, "150 K": 0.513, "200 K": 0.619, "250 K": 0.7, "300 K": 0.759, "400 K": 0.835, "500 K": 0.878, "600 K": 0.905}}, "dielectric_response": {"method": "Perturbation theory in r²SCAN+rVV10 by our DFT code, on a shifted 2×2×2 mesh, with the ions' part from the harmonic modes at Γ. One soft mode can dominate that part in a cell.", "known_error": "These weren't themselves checked against measurements. In 356 oxide cells both constants were a median 2% above those of a method in VASP, whose static constant erred by about 25% against measured oxides. That one was 1.6 to 1.8 times too high for five of nine films with much La or Zr, and only 0.4 to 0.6 of the four highest measured constants, those of Nb₂O₅, SrTa₂O₆, LaLuO₃ and a bismuth borate.", "electronic_dielectric_constant": 5.07, "static_dielectric_constant": 22.9, "mean_born_charges_e": {"Al": 3.05, "Hf": 4.85, "N": -3.15, "O": -2.57}}, "notes_on_the_results": {"remarks": ["2 of the 6 melts showed Bragg peaks at first, and ended amorphous only when cooled again, faster."]}, "run_times": ["r²SCAN+rVV10 relaxation, perturbation theory with a field and Allen–Feldman sums in our DFT code (98 atoms): 911 s on 16 vCPUs (AMD EPYC)."]}